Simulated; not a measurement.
{"formula": "Ag9Zn2Al", "space_group": "P4/mmm", "property": "Bader charges", "method": {"name": "r²SCAN, with Bader's analysis of the density", "program": "our DFT code", "known_error": "In our tests on over 100 crystals, our DFT code's and VASP's mean charges of an element differed by 0.01 e in the median, and by about 0.3 e at most, in perchlorates, where our DFT code's match a calculation with all the electrons."}, "notes": ["Sites are numbered by element in the order of the structure's list, and are given only where an element's atoms differ by 0.05 e or more.", "A Bader charge is not an oxidation state: in a salt it's usually smaller, and in an alloy it also counts how the atoms share the space.", "Our own script averages the atoms' charges, and gives any maximum of the density on a bond between two like atoms of a non-metal or metalloid to those atoms.", "Electrons between the atoms, as in an electride, count as an atom's unless the density has a maximum there."], "structure": {"cell": {"a": 4.044, "c": 12.135}, "sites": [["Ag", "1a", 0, 0, 0], ["Ag", "2e", 0, 0.5, 0.5], ["Ag", "2g", 0, 0, 0.3341], ["Ag", "4i", 0, 0.5, 0.1671], ["Zn", "2h", 0.5, 0.5, 0.3338], ["Al", "1c", 0.5, 0.5, 0]], "relaxed_in": "r²SCAN", "starting_structure": "a calculated one from the Alexandria database"}, "values": {"mean_charges_e": {"Ag": -0.18, "Zn": 0.32, "Al": 1.01}, "charges_of_unlike_sites_e": {"Ag1": -0.33, "Ag2": -0.11, "Ag3": -0.11, "Ag4": -0.22}, "mean_basin_volumes_Å3": {"Ag": 17.6, "Zn": 13.8, "Al": 11.9}}, "ground_state": {"method": "r²SCAN", "program": "our DFT code", "energy_above_hull_meV_per_atom": 30, "magnetic_order": "none"}, "run_times": {"this_property": ["Our DFT code, r²SCAN single point with Bader charges (12 atoms, 432 k-points): 40 s on 4 vCPUs (Intel Xeon)."]}}